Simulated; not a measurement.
{"step": "Al(CH3CH(CH2)CH3)2Cl* → Al(CH3CH(CH2)CH3)2* + Cl*", "abbreviations": {"CH3CH(CH2)CH3": "isobutyl, C4H9"}, "face": "θ-CuAl₂(101)", "about": "Part of a network of reactions for the thermal atomic layer deposition of CuAl2 on itself. The slab was cut from the crystal at rev-vdW-DF2's lattice (a = 6.044, c = 4.870 Å), and is 6.3 Å thick, with its lowest 42% of atoms held and Al and Cu outermost. In rev-vdW-DF2 its surface energy is 20% above that of the lowest face that was tried, (001), at chemical potentials midway between those of the film's equilibria with its two neighbouring solids. In rev-vdW-DF2's tests of this slab with Cl, CO and an adatom, a finer k-mesh than the energies' moved an energy of adsorption by up to 0.03 eV (2.5%), a wider cell (where the site was the same) by 0.01 eV (1.1%), and more held layers by 0.11 eV (10.4%), where the percentages are of those energies' mean size. By rev-vdW-DF2's static energies this ending would take up more Al even at the film's Al-poor limit, so a lone fragment here binds to a face that would probably be partly covered. The film is taken to be this form of the crystal, though it may grow in another, or be amorphous.", "method": "Plane-wave PAW DFT in our DFT code. rev-vdW-DF2 made the structures and vibrations, from starts that learned potentials proposed, and r²SCAN+rVV10, optB88-vdW and RPBE are single points on those structures. optB88-vdW is close kin to rev-vdW-DF2, so their agreement shows little, and RPBE has no dispersion, so it binds large fragments too weakly. A star marks what is adsorbed. Each fragment is alone in its cell on a clean face, where a film that grows is crowded and rough. Energies are electronic, with no zero-point energy unless they say so. The slab is Al64Cu32, with its lowest 40 atoms held, in a cell of 1.88 nm² by 25 Å, with a dipole correction. Its k-mesh is 2×2 shifted for structures and 2×2 shifted for energies, which are extrapolated from a Gaussian smearing of 0.2 eV. Each energy had a search for lower electronic states. rev-vdW-DF2's also tested for a magnet, and the other methods have spin only where it found one. Wavenumbers are with the slab held still, so by the reduced mass the stretch of a bond to one of its atoms is too low, by up to about half where that atom is much the lighter. Reactants and products are each at their lowest found, and apart, from runs that aren't among those timed here. Free molecules and solids were relaxed in rev-vdW-DF2 too, in cells and meshes of their own, and each method has one cutoff for them and the slab. Atoms count as bonded within 1.22 times the sum of their covalent radii plus 0.1 Å, and hollows of different stacking aren't told apart.", "search": "The learned potential PET-MAD began 18 scans and 40 guesses with the bonds half made, and refined the lowest, which it also tried at 24 other places. Another learned potential climbed from 32 copies of the lowest tops. DFT tried 4 of the lowest paths, and a lower one may exist. Moves between sites and conformers are taken to be faster than the step. One calculator jumped between all these structures, which is the likely cause of any warning on its trajectory's energy.", "known_errors": ["Against 15 barriers of small molecules on Ru, Rh, Ir and NiAl, derived from measurements (three are those of functionals that match molecular beams, one of them RPBE), the mean absolute error was 0.41 eV (46% of the mean size) in rev-vdW-DF2, 0.50 (55%) in r²SCAN+rVV10, 0.35 (39%) in optB88-vdW and 0.16 (18%) in RPBE. On average rev-vdW-DF2 put the 7 from the gas 0.56 eV (77%) too low, the 5 splittings on the surface 0.29 eV (31%) too low and the 3 recombinations 0.28 eV (22%) too high. In rev-vdW-DF2, 29 differences between them of over 0.2 eV (0.87 on average) were 58% off, and 86% had the right sign. So rev-vdW-DF2 missed our pass mark (0.2 eV and 25%, with differences under 50% off and 85% right in sign). RPBE met it. Trends between faces are barely tested. No measured case had a halogen, a precursor or a large ligand, or was on Mo or a silicide.", "In all 26 whole reactions that were checked against tabulated enthalpies (of metal halides, carbonyls and RuO₄), all four methods put the way from the gaseous precursor to the film too far uphill, by a mean 1.6 to 1.9 eV a molecule (47% to 57% of the mean size). Their spread doesn't show this error, and how it's shared among the steps is unknown.", "A random 162 steps were searched again on PET-MAD alone, about three times as hard and from another seed. In rev-vdW-DF2 its top was over 0.1 eV lower (about 14% of a typical barrier) in 24, and that much higher in 11. Only 10 of the lower ones were converged saddles that lead to the products, and those were at most 0.5 eV lower.", "As a test of the program alone, VASP made r²SCAN+rVV10 single points on the same structures for 1099 steps of smaller fragments without spin. Its barriers differed from our DFT code's by a mean 0.004 eV (0.6% of their mean size), and by at most 0.03."], "outcome": "The top is a saddle that was converged on DFT's forces, with a negative curvature along its mode. DFT relaxations from its two sides gave the structures before and after it. Those could stop at 0.05 eV/Å, so either may be a shelf and no true minimum.", "top_above_the_reactants_eV": {"rev-vdW-DF2": 0.06, "r²SCAN+rVV10": 0.04, "optB88-vdW": 0.06, "RPBE": 0.03, "range": "0.03 eV, of values near zero (0.02 eV without RPBE)"}, "top_above_the_free_molecule_eV": {"rev-vdW-DF2": -1.48, "r²SCAN+rVV10": -1.7, "optB88-vdW": -1.6, "RPBE": -0.19, "range": "1.51 eV, 122% of their mean size (0.22 eV without RPBE)", "signs": "agree"}, "reaction_energy_eV": {"rev-vdW-DF2": 0.03, "r²SCAN+rVV10": -0.02, "optB88-vdW": 0.04, "RPBE": 0.02, "range": "0.06 eV, of values near zero (0.06 eV without RPBE)", "signs": "too near zero to tell"}, "rates": {"about": "By transition-state theory, at kT/h over the highest in free energy of the top and the two sides, with no tunnelling, diffusion or count of equivalent paths. Where two fragments meet, a constant is per site, and is to be multiplied by both coverages. The adsorbate's atoms vibrate harmonically on a rigid slab, with imaginary modes and those under 50 cm⁻¹ raised to that, which understates the entropy of what is loosely bound.", "°C": [200, 300, 400], "forward": {"rev-vdW-DF2_zero_point_change_to_the_top_eV": -0.01, "rev-vdW-DF2_prefactor_over_the_top_at_300_°C_per_s": "6.9e+12", "log10_rate_constant_per_s": {"rev-vdW-DF2": [12.3, 12.4, 12.5], "r²SCAN+rVV10": [12.5, 12.6, 12.7], "optB88-vdW": [12.4, 12.5, 12.5], "RPBE": [12.7, 12.7, 12.7], "range": [0.4, 0.3, 0.2], "range_without_RPBE": [0.2, 0.2, 0.2]}}, "backward": {"rev-vdW-DF2_zero_point_change_to_the_top_eV": 0.0, "rev-vdW-DF2_prefactor_over_the_top_at_300_°C_per_s": "2.7e+12", "log10_rate_constant_per_s": {"rev-vdW-DF2": [12.1, 12.2, 12.2], "r²SCAN+rVV10": [11.8, 12.0, 12.0], "optB88-vdW": [12.3, 12.3, 12.4], "RPBE": [12.3, 12.4, 12.4], "range": [0.5, 0.4, 0.4], "range_without_RPBE": [0.5, 0.3, 0.4]}}, "from_the_gas": {"about": "Of an ideal gas that is trapped at every collision, and then either leaves or takes this step, on 15 sites a nm².", "collisions_per_site_and_s_at_10_Pa": [6100.0, 5500.0, 5100.0], "log10_chance_per_collision": {"rev-vdW-DF2": [0.0, 0.0, 0.0], "r²SCAN+rVV10": [0.0, 0.0, 0.0], "optB88-vdW": [0.0, 0.0, 0.0], "RPBE": [-3.8, -4.0, -4.1], "range": [3.8, 4.0, 4.1], "range_without_RPBE": [0.0, 0.0, 0.0]}}}, "in_rev-vdW-DF2": {"apart": {"Al(CH3CH(CH2)CH3)2Cl*": "Al to 1 Al and 1 Cu; Cl to 1 Al", "Al(CH3CH(CH2)CH3)2*": "Al to 1 Al and 1 Cu", "Cl*": "Cl to 1 Al and 1 Cu"}, "along_the_path": {"before": {"eV_against_the_top_on_the_structures_mesh": -0.03, "parting_Al1–Cl28_Å": 2.57, "bonded": "Al to 1 Al and 1 Cu; Cl to 1 Al"}, "top": {"eV_against_the_top_on_the_structures_mesh": 0.0, "parting_Al1–Cl28_Å": 3.17, "bonded": "Al to 1 Cu; Cl to 1 Al"}, "after": {"eV_against_the_top_on_the_structures_mesh": -0.02, "parting_Al1–Cl28_Å": 3.87, "bonded": "Al to 1 Al and 1 Cu; Cl to 1 Al and 1 Cu"}}, "at_the_top": {"bonds_to_the_slab_Å": {"Al1–Cu(s)": [2.43], "Cl28–Al(s)": [2.2]}, "own_bonds_Å": {"Al1–C2": 1.99, "C2–C5": 1.54, "C5–C7": 1.53, "C5–C11": 1.53, "Al1–C15": 1.99, "C15–C18": 1.53, "C18–C20": 1.53, "C18–C24": 1.53}, "bader_charge_e": -0.32, "bader_charges_e": {"Al1": 2.0, "C2": -0.68, "C5": 0.09, "C7": 0.01, "C11": 0.03, "C15": -0.67, "C18": 0.08, "C20": 0.01, "C24": 0.02, "Cl28": -0.81}, "work_function_eV": {"clean": 4.58, "with_it": 4.53}, "d_band_centre_of_the_bonded_atoms_when_clean_eV": -3.3, "largest_move_of_a_slab_atom_Å": 0.15, "wavenumbers_cm-1": "44i 13i 27 40 42 48 59 66 72 83 101 116 143 191 219 235 240 266 267 275 318 339 369 376 407 416 586 612 635 676 798 802 890 896 924 930 936 937 986 992 1039 1043 1139 1140 1148 1149 1181 1184 1285 1291 1299 1302 1342 1344 1361 1362 1380 1382 1418 1423 1433 1434 1445 1445 1446 1448 2765 2874 2883 2885 2899 2908 2918 2924 2924 2927 2950 2966 2979 2984 2988 2990 2991 3002", "structure_Å": "Al1 0.00 0.00 2.08; C2 1.75 0.15 3.01; H3 2.60 0.18 2.29; H4 1.85 -0.81 3.56; C5 1.89 1.33 3.99; H6 1.03 1.32 4.69; C7 1.89 2.67 3.25; H8 2.02 3.52 3.95; H9 2.71 2.70 2.52; H10 0.95 2.84 2.70; C11 3.17 1.19 4.83; H12 3.27 2.02 5.55; H13 4.06 1.20 4.17; H14 3.18 0.24 5.39; C15 -1.68 -0.23 3.12; H16 -1.41 -0.27 4.19; H17 -2.06 -1.24 2.87; C18 -2.79 0.81 2.91; H19 -2.98 0.90 1.82; C20 -4.10 0.39 3.57; H21 -4.44 -0.58 3.19; H22 -4.90 1.13 3.39; H23 -3.97 0.30 4.66; C24 -2.36 2.20 3.40; H25 -2.16 2.18 4.49; H26 -1.44 2.55 2.90; H27 -3.14 2.95 3.21; Cl28 0.40 -3.14 1.96; Cu(s) -0.27 -0.02 -0.34; Al(s) 0.22 -2.36 -0.09"}}, "notes": ["Whatever has over nine atoms other than H is in a wider cell than the rest. Each energy is taken against its own cell's clean slab.", "No barrier was sought between the gas and its adsorbed state."], "run_times": ["a search for a fragment's poses with the learned potential PET-MAD (124 atoms): 1,495 s on 16 vCPUs (Intel Xeon).", "a search for a step's saddles with the learned potential PET-MAD (124 atoms): 632 s on 16 vCPUs (AMD EPYC).", "rev-vdW-DF2 search for a saddle and its ends in our DFT code, with the learned potential PET-MAD choosing the steps, 2 runs (124 atoms): 659 to 846 s each on 16 vCPUs (AMD EPYC, Intel Xeon).", "rev-vdW-DF2 relaxation of a slab in our DFT code (96 atoms): 142 s on 16 vCPUs (Intel Xeon).", "rev-vdW-DF2 single point on a slab in our DFT code, with a search for lower electronic states, 3 runs (96 to 124 atoms): 40 to 261 s each on 16 vCPUs (Intel Xeon).", "r²SCAN+rVV10 single point on a slab in our DFT code, with a search for lower electronic states, 2 runs (96 to 124 atoms): 136 to 157 s each on 16 vCPUs (AMD EPYC, Intel Xeon).", "optB88-vdW single point on a slab in our DFT code, with a search for lower electronic states, 2 runs (96 to 124 atoms): 31 to 111 s each on 16 vCPUs (AMD EPYC, Intel Xeon).", "RPBE single point on a slab in our DFT code, with a search for lower electronic states, 2 runs (96 to 124 atoms): 27 to 62 s each on 16 vCPUs (AMD EPYC).", "searches for saddles and their ends with a learned potential, and not DFT (124 atoms): 27 s on one shared H100.", "rev-vdW-DF2 force constants of an adsorbate by finite differences in our DFT code, 5 runs (124 atoms): 818 to 1,400 s each on 16 vCPUs (AMD EPYC, Intel Xeon)."]}